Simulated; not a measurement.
{"subject": "A step of wet etching: the Si–O bond of Si(CH₂OH)(OH)₂–OSiH₃, attacked in water by HF₂⁻, with 3 further water molecules", "context": "The cluster is a free molecule that stands for one site of a low-k film or a silane's monolayer, with no lattice to hold it. The etchant is met in buffered and dilute HF. Clusters and etchants are crossed systematically, so this needn't be a workable etch, and one step's rate isn't a film's etch rate.", "cluster_smiles": "OC[Si:1](O)(O)[O:2][SiH3]", "etchant_smiles": "[F-:3].F", "numbered_atoms": "1 is the centre, 2 leaves it, and 3 or an atom like it attacks. Protons on N, O, S and halogens are free to move, so the names are of the starting forms.", "total_charge": -1, "method": {"search": "A learned potential (OrbMol-v2), with a correction for the solvent that we fitted to DFT, searched at random for the complexes, intermediates and saddles, with protons passing directly or by way of the other molecules. It kept only paths on which the named etchant breaks the named bond, though a water may bind the centre too, and which leave the cluster's other bonds whole. So an attack by another of the molecules, on another bond or on a capping group may be faster. Most of that search ran on a quicker network that we taught to copy the potential, which then refined the lowest. All structures are closed shells, so no path by way of radicals, or of the solid's own electrons and holes, was searched.", "structures_and_vibrations": "B3LYP-D4 in PySCF, in a C-PCM continuum of water with SMD's radii (but at least 2 Å for metals), then converged the lowest candidates, followed each saddle downhill to both its ends by relaxations in short steps, and gave the vibrations, by differences of its forces. Its basis is def2-SVP on H to F, and def2-TZVP on heavier atoms without the main groups' f functions, with diffuse functions on N, chalcogens and halogens. Every structure, vibration and energy here is from DFT or beyond. ", "energies": "Final energies are single points by PySCF, in the def2-TZVPD basis with density fitting, in SMD's continuum of water at 25 °C, with SMD18's radii for Br and I and at least 2 Å for each metal. Elements past Kr have def2's scalar-relativistic core potentials, and there is no other relativity, no spin–orbit coupling and no counterpoise correction. The second continuum is C-PCM, with 1.2 times the van der Waals radii (1.32 Å for H, and at least 2.4 Å for metals) and no surface tensions. The values in a vacuum are on the same structures. There most ions with two or more negative charges don't bind their last electrons, which only the basis holds in. CCSD(T) is a composite estimate of its basis limit in a vacuum, with ωB97M-V's solvation energy added: Hartree–Fock in quadruple zeta, MP2's correlation extrapolated from triple and quadruple zeta (both by PySCF), and Psi4's DLPNO-CCSD(T) less its local MP2 in triple zeta, with its normal cut-offs, but for a tight one on pairs and looser ones on triples. The bases are jun-cc-pV(n+d)Z for H, B to F and Al to Cl, cc-pwCVnZ for the d block, and aug-cc-pwCVnZ less its highest diffuse shell for the heavier p block, with core potentials from Cu on. The d block's outer cores and the heavier p block's d shells are correlated, and other cores are frozen. On 14 small reactions of ours, the local approximation was 0.014 eV (0.6% of their mean size) from canonical CCSD(T) on average, and at most 0.04 eV (3%), and bound every complex a little too weakly.", "charges_and_bond_orders": "Charges, Wiberg's bond orders (both in intrinsic atomic orbitals) and frontier levels are ωB97M-V's in SMD. Atoms are numbered by their lines in that point's own structure, and angles are in degrees.", "free_energies": "A free energy adds to each method's energy the zero-point and thermal terms of a rigid rotor and harmonic oscillator, with Grimme's free-rotor entropy for soft modes, at 1 mol/L. Each state is the lowest arrangement that was found for it, with no symmetry number or entropy of conformers, so values are for one bond. Changes of conformer and of hydrogen bonds, the moves of protons away from an intermediate's centre or within the reactants' and products' complexes, and a metal's uptake of water are all taken to be fast.", "barriers_and_rates": "The barrier is the largest rise in free energy along the path, from the separate reactants, their complex, or any intermediate that is reached before that rise's top. B3LYP-D4, with estimated thermal terms, judges which minima off the path are so reached. But where such a minimum seemed deep enough to raise the barrier, and its way in lay within about 30 kJ/mol of that top, ωB97M-V at 25 °C settles it for all methods. Every method's barrier is along the path that is lowest by ωB97M-V, which needn't be its own lowest. Rates are Eyring's, with no tunnelling or recrossing. The continuum is that of pure water at 25 °C at every temperature, which is a rough stand-in for a hot or concentrated bath, and its own entropy is counted in the energy. Bringing molecules together costs a gas's entropy here, so a barrier from the separate reactants probably grows too fast with temperature, by roughly 15 kJ/mol in 100 K, and these rates give no reliable activation energy."}, "known_errors": "These calculations missed their check against measurements, in every method. On 31 measured rates of molecules in water, ωB97M-V's barriers are 13 kJ/mol (17%) off on average, which is over a hundredfold in rate. It orders 49 of 53 clearly different pairs of molecules' rates rightly, but its differences are about as far off as the measured ones are large. Against 19 etch rates of Si, Ge and their compounds, each taken as one site's barrier, it's 27 kJ/mol (30%) off, and orders only 16 of 21 clear pairs rightly, so it doesn't predict selectivities. Its 22 activation energies are 30 kJ/mol (51%) too low on average. No molecule tested an oxidation, fluoride's attack on Si, or any bond of Si or Ge but Si–O, and nothing tested HfO₂, ZrO₂, a low-k film or any III–V compound but AlN. For Si–O bonds, ωB97M-V's barriers are 13 kJ/mol (19%) too high on average for four methylsiloxanes with H₃O⁺ and OH⁻, but 30 (30%) too low against six etch rates of silica. In our own tests, three new searches in place of the one, with an earlier and less thorough way of following them up, moved 102 barriers by 4 kJ/mol (6%) on average, 13 of them by over 10, and by at most 26. Converging and vibrating the structures again in a triple-zeta basis on every atom moved 21 smaller cases' barriers by 1.2 kJ/mol (1.4%) on average, and by at most 4. The forces leave out the grid's response. Adding it, on a finer grid, moved 34 structures' free energies by 0.3 kJ/mol on average (0.4% of a typical barrier), and by at most 3.", "separate_reactants": {"about": "The zero of every level is the cluster alone at 1 mol/L, and the etchant together with its waters at 1 mol/L, each in the continuum. The etchant's waters are arranged as in a further search, for forms with fewer hydrogen bonds, whose softer vibrations lower the free energy. ", "cluster": {"centre": "Si3", "centre's_charge": 1.86, "centre's_neighbours": [{"atoms": "Si3–O6", "group": "O(Si), which leaves", "length_ang": 1.628, "bond_order": 0.73, "charge": -1.02, "hydrogen_bonds_accepted": 0}, {"atoms": "Si3–C2", "group": "CH₂(O)", "length_ang": 1.866, "bond_order": 0.75, "charge": -0.48, "angle_from_the_leaving_atom": 111}, {"atoms": "Si3–O4", "group": "OH", "length_ang": 1.646, "bond_order": 0.75, "charge": -0.91, "hydrogen_bonds_accepted": 0, "angle_from_the_leaving_atom": 104}, {"atoms": "Si3–O5", "group": "OH", "length_ang": 1.64, "bond_order": 0.77, "charge": -0.91, "hydrogen_bonds_accepted": 0, "angle_from_the_leaving_atom": 111}], "highest_filled_eV": -10.591, "lowest_empty_eV": 0.742}, "etchant_with_its_waters": {"molecules": "HF₂⁻ + 3 H₂O", "highest_filled_eV": -11.33, "imaginary_modes_counted_as_real_per_cm": ["52i"]}}, "mechanism": "associative: the centre takes a new group, and the bond breaks afterwards", "lowest_path_found": [{"point": "the reactants' complex", "molecules": "Si₂CH₈O₄ + HF₂⁻ + 3 H₂O", "free_energy_at_25_C_kJ_per_mol": {"ωB97M-V": 20.3, "PBE0-D3(BJ)": 11.9, "r²SCAN-D4": 5.3, "LC-ωPBE-D3(BJ)": 25.6, "ωB97M-V in C-PCM": 12.5}, "energy_without_thermal_terms_by_ωB97M-V_kJ_per_mol": -63.7, "centre": "Si3", "centre's_charge": 1.82, "centre's_neighbours": [{"atoms": "Si3–O6", "group": "O(Si), which leaves", "length_ang": 1.632, "bond_order": 0.73, "charge": -1.01, "hydrogen_bonds_accepted": 0}, {"atoms": "Si3–C2", "group": "CH₂(O)", "length_ang": 1.88, "bond_order": 0.76, "charge": -0.49, "angle_from_the_leaving_atom": 109}, {"atoms": "Si3–O4", "group": "OH", "length_ang": 1.647, "bond_order": 0.73, "charge": -0.91, "hydrogen_bonds_accepted": 1, "angle_from_the_leaving_atom": 106}, {"atoms": "Si3–O5", "group": "OH", "length_ang": 1.638, "bond_order": 0.78, "charge": -0.93, "hydrogen_bonds_accepted": 0, "angle_from_the_leaving_atom": 108}]}, {"point": "saddle 1", "what": "Between the two ends of its descents, Si3–F8 forms.", "unstable_mode_per_cm": "140i", "that_mode_mostly_changes": ["Si3–F8"], "free_energy_at_25_C_kJ_per_mol": {"ωB97M-V": 48.1, "PBE0-D3(BJ)": 47.7, "r²SCAN-D4": 35.9, "LC-ωPBE-D3(BJ)": 56.9, "ωB97M-V in C-PCM": 41.0}, "energy_without_thermal_terms_by_ωB97M-V_kJ_per_mol": -41.4, "centre": "Si3", "centre's_charge": 1.79, "centre's_neighbours": [{"atoms": "Si3–O6", "group": "O(Si), which leaves", "length_ang": 1.683, "bond_order": 0.63, "charge": -1.03, "hydrogen_bonds_accepted": 0}, {"atoms": "Si3–C2", "group": "CH₂(O)", "length_ang": 1.892, "bond_order": 0.74, "charge": -0.48, "angle_from_the_leaving_atom": 96}, {"atoms": "Si3–O4", "group": "OH", "length_ang": 1.662, "bond_order": 0.74, "charge": -0.91, "hydrogen_bonds_accepted": 0, "angle_from_the_leaving_atom": 97}, {"atoms": "Si3–O5", "group": "OH", "length_ang": 1.663, "bond_order": 0.72, "charge": -0.89, "hydrogen_bonds_accepted": 1, "angle_from_the_leaving_atom": 97}, {"atoms": "Si3–F8", "group": "F", "length_ang": 2.16, "bond_order": 0.23, "charge": -0.67, "hydrogen_bonds_accepted": 2, "angle_from_the_leaving_atom": 178}]}, {"point": "intermediate 1", "what": "an adduct", "molecules": "Si₂CH₈O₄F⁻ + HF + 3 H₂O", "free_energy_at_25_C_kJ_per_mol": {"ωB97M-V": 34.7, "PBE0-D3(BJ)": 35.6, "r²SCAN-D4": 23.4, "LC-ωPBE-D3(BJ)": 43.0, "ωB97M-V in C-PCM": 27.7}, "energy_without_thermal_terms_by_ωB97M-V_kJ_per_mol": -55.2, "centre": "Si3", "centre's_charge": 1.8, "centre's_neighbours": [{"atoms": "Si3–O6", "group": "O(Si), which leaves", "length_ang": 1.757, "bond_order": 0.53, "charge": -1.03, "hydrogen_bonds_accepted": 1}, {"atoms": "Si3–C2", "group": "CH₂(O)", "length_ang": 1.901, "bond_order": 0.72, "charge": -0.48, "angle_from_the_leaving_atom": 91}, {"atoms": "Si3–O4", "group": "OH", "length_ang": 1.687, "bond_order": 0.71, "charge": -0.91, "hydrogen_bonds_accepted": 0, "angle_from_the_leaving_atom": 90}, {"atoms": "Si3–O5", "group": "OH", "length_ang": 1.71, "bond_order": 0.62, "charge": -0.83, "hydrogen_bonds_accepted": 1, "angle_from_the_leaving_atom": 91}, {"atoms": "Si3–F8", "group": "F", "length_ang": 1.757, "bond_order": 0.46, "charge": -0.67, "hydrogen_bonds_accepted": 0, "angle_from_the_leaving_atom": 180}]}, {"point": "saddle 2", "what": "Between the two ends of its descents, Si3–O6 breaks and H21 moves from F8 to O6.", "unstable_mode_per_cm": "163i", "that_mode_mostly_changes": ["F8–H21", "O6–H21", "Si3–O6"], "free_energy_at_25_C_kJ_per_mol": {"ωB97M-V": 50.8, "PBE0-D3(BJ)": 52.2, "r²SCAN-D4": 40.1, "LC-ωPBE-D3(BJ)": 58.7, "ωB97M-V in C-PCM": 44.2}, "energy_without_thermal_terms_by_ωB97M-V_kJ_per_mol": -28.9, "centre": "Si3", "centre's_charge": 1.8, "centre's_neighbours": [{"atoms": "Si3–O6", "group": "OH(Si), which leaves", "length_ang": 2.067, "bond_order": 0.3, "charge": -0.92, "hydrogen_bonds_accepted": 1}, {"atoms": "Si3–C2", "group": "CH₂(O)", "length_ang": 1.897, "bond_order": 0.74, "charge": -0.48, "angle_from_the_leaving_atom": 86}, {"atoms": "Si3–O4", "group": "OH", "length_ang": 1.657, "bond_order": 0.72, "charge": -0.92, "hydrogen_bonds_accepted": 0, "angle_from_the_leaving_atom": 84}, {"atoms": "Si3–O5", "group": "OH", "length_ang": 1.653, "bond_order": 0.77, "charge": -0.92, "hydrogen_bonds_accepted": 0, "angle_from_the_leaving_atom": 88}, {"atoms": "Si3–F9", "group": "F", "length_ang": 1.699, "bond_order": 0.51, "charge": -0.65, "hydrogen_bonds_accepted": 0, "angle_from_the_leaving_atom": 179}], "other_changing_bonds": [{"atoms": "O6–H21", "length_ang": 1.186, "bond_order": 0.44}, {"atoms": "F8–H21", "length_ang": 1.162, "bond_order": 0.39}]}, {"point": "the products' complex", "molecules": "SiCH₅O₃F + SiH₄O + F⁻ + 3 H₂O", "free_energy_at_25_C_kJ_per_mol": {"ωB97M-V": 26.0, "PBE0-D3(BJ)": 16.8, "r²SCAN-D4": 10.0, "LC-ωPBE-D3(BJ)": 32.5, "ωB97M-V in C-PCM": 20.6}, "energy_without_thermal_terms_by_ωB97M-V_kJ_per_mol": -58.9, "centre": "Si3", "centre's_charge": 1.86, "centre's_neighbours": [{"atoms": "Si3–O6", "group": "OH(Si), which leaves", "length_ang": 3.8, "bond_order": 0, "charge": -0.91, "hydrogen_bonds_accepted": 1}, {"atoms": "Si3–C2", "group": "CH₂(O)", "length_ang": 1.877, "bond_order": 0.78, "charge": -0.48}, {"atoms": "Si3–O4", "group": "OH", "length_ang": 1.618, "bond_order": 0.82, "charge": -0.95, "hydrogen_bonds_accepted": 0}, {"atoms": "Si3–O5", "group": "OH", "length_ang": 1.637, "bond_order": 0.76, "charge": -0.9, "hydrogen_bonds_accepted": 1}, {"atoms": "Si3–F8", "group": "F", "length_ang": 1.626, "bond_order": 0.61, "charge": -0.59, "hydrogen_bonds_accepted": 0}]}], "barrier": {"at_25_C_kJ_per_mol": {"ωB97M-V": 50.8, "PBE0-D3(BJ)": 52.2, "r²SCAN-D4": 40.1, "LC-ωPBE-D3(BJ)": 58.7, "ωB97M-V in C-PCM": 44.2}, "range_over_the_methods_kJ_per_mol": 18.6, "that_range_as_percent_of_ωB97M-V's_barrier": 37, "by_ωB97M-V_it_runs": "from the separate reactants to saddle 2", "its_parts_by_ωB97M-V_kJ_per_mol": {"energy_in_a_vacuum": -74.6, "the_continuum": 45.7, "zero_point_energy": 13.4, "thermal_enthalpy": -8.9, "minus_T_times_entropy": 75.2}, "the_same_rise_by_the_structures'_B3LYP-D4_kJ_per_mol": 61.9}, "rates": [{"celsius": 25, "barrier_by_ωB97M-V_kJ_per_mol": 50.8, "log10_of_the_rate_per_second_with_1_mol_per_L_of_etchant": {"ωB97M-V": 3.9, "PBE0-D3(BJ)": 3.7, "r²SCAN-D4": 5.8, "LC-ωPBE-D3(BJ)": 2.5, "ωB97M-V in C-PCM": 5.0}, "log10_of_the_dilute_rate_constant_from_the_separate_reactants_by_ωB97M-V_L_per_mol_s": 3.9}, {"celsius": 80, "barrier_by_ωB97M-V_kJ_per_mol": 63.7, "log10_of_the_rate_per_second_with_1_mol_per_L_of_etchant": {"ωB97M-V": 3.4, "PBE0-D3(BJ)": 3.2, "r²SCAN-D4": 5.0, "LC-ωPBE-D3(BJ)": 2.3, "ωB97M-V in C-PCM": 4.4}}], "net_reaction": {"about": "That bond's reaction with the neutral reagent, between separate molecules in the continuum with no explicit water, each at 1 mol/L but for water, which is pure. Against eight measured equilibria, ωB97M-V's net reactions are 28 kJ/mol (109%) too favourable for the four in which HF replaces a borate's OH, and 6 (47%) off on average for the rest. Against the NBS tables (Wagman et al., J. Phys. Chem. Ref. Data 11, Suppl. 2, 1982), ωB97M-V in SMD hydrates a lone HF 14 kJ/mol (43%) too weakly, and a water 4 kJ/mol (16%) too strongly, which by itself makes the side with HF too high.", "smiles": "F + OC[Si](O)(O)O[SiH3] >> OC[Si](O)(O)F + O[SiH3]", "free_energy_at_25_C_kJ_per_mol": {"ωB97M-V": -31.3, "PBE0-D3(BJ)": -29.9, "r²SCAN-D4": -34.0, "LC-ωPBE-D3(BJ)": -28.5, "CCSD(T)": -29.3, "ωB97M-V in C-PCM": -28.1}, "energy_without_thermal_terms_by_ωB97M-V_kJ_per_mol": -23.6}, "other_saddles_or_held_points": {"about": "These are the structures' own B3LYP-D4 energies, with no thermal terms, above the reactants' complex. None is on the paths above.", "list": [{"between": ["the products' complex", "an adduct"], "is_a_saddle": true, "energy_kJ_per_mol": 48.3, "changing_bonds_ang": ["Si–O 2.37"]}]}, "starts_in_the_search": 10297, "series": ["Si(OH)₂R–OSiH₃, in which what changes is the group R on the centre", "Si(CH₂OH)(OH)₂–OSiH₃ with each etchant"], "structures_ang": {"the separate cluster": ["O 1.748 0.799 -0.724", "C 0.901 -0.192 -1.325", "Si -0.795 -0.080 -0.555", "O -1.547 1.357 -0.837", "O -1.642 -1.340 -1.175", "O -0.704 -0.168 1.068", "Si 0.204 -0.033 2.435", "H 2.637 0.722 -1.101", "H 0.828 -0.044 -2.419", "H 1.306 -1.209 -1.166", "H -1.741 1.604 -1.755", "H -2.590 -1.424 -0.987", "H -0.616 -0.513 3.571", "H 1.427 -0.863 2.316", "H 0.584 1.383 2.655"], "the reactants' complex": ["O -1.568 -0.709 1.374", "C -0.546 0.274 1.639", "Si 0.082 1.161 0.106", "O 0.859 0.131 -0.918", "O -1.132 1.959 -0.650", "O 1.199 2.259 0.564", "Si 2.791 2.682 0.515", "F -2.768 -1.138 -2.675", "F -0.546 -1.607 -2.253", "O -0.358 -2.837 0.157", "O -3.323 0.381 -0.452", "O 2.298 -1.878 0.409", "H -1.149 -1.503 0.952", "H -0.981 1.018 2.327", "H 0.299 -0.189 2.180", "H 0.318 -0.495 -1.473", "H -2.011 1.492 -0.659", "H 3.637 1.526 0.898", "H 3.158 3.131 -0.849", "H 2.994 3.790 1.476", "H -1.750 -1.352 -2.494", "H -0.465 -2.509 -0.764", "H 0.585 -2.647 0.355", "H -3.233 -0.179 -1.253", "H -2.835 -0.113 0.250", "H 2.520 -1.551 1.295", "H 1.924 -1.097 -0.058"], "saddle 1": ["O 1.802 -1.574 -0.467", "C 1.590 -0.152 -0.623", "Si -0.142 0.399 -1.147", "O -0.605 0.320 -2.741", "O -1.335 0.383 0.012", "O 0.180 2.050 -1.094", "Si -0.064 3.381 -2.009", "F -0.522 -1.723 -1.282", "F 2.209 -2.297 1.778", "O -0.257 -1.738 2.945", "O -2.026 -2.247 0.846", "O -0.465 1.021 2.551", "H 0.950 -1.981 -0.784", "H 2.313 0.235 -1.361", "H 1.820 0.343 0.335", "H -0.850 -0.579 -3.008", "H -1.710 -0.489 0.260", "H -1.502 3.559 -2.343", "H 0.393 4.563 -1.237", "H 0.706 3.317 -3.278", "H 2.039 -1.984 0.805", "H 0.633 -1.955 2.602", "H -0.309 -0.755 2.894", "H -1.397 -2.154 1.601", "H -1.453 -2.321 0.051", "H -1.170 1.456 3.055", "H -0.826 0.920 1.639"], "intermediate 1": ["O -1.559 0.436 1.789", "C -1.758 -0.457 0.670", "Si -0.960 0.137 -0.950", "O -1.810 0.753 -2.270", "O 0.734 -0.033 -1.106", "O -0.757 1.760 -0.308", "Si -0.435 3.236 -0.914", "F -1.166 -1.482 -1.600", "F 2.281 1.022 0.376", "O 1.027 -0.257 2.531", "O 1.794 -2.524 -1.139", "O 1.157 -2.802 1.508", "H -1.324 1.293 1.376", "H -2.841 -0.614 0.510", "H -1.339 -1.437 0.946", "H -2.087 0.065 -2.892", "H 1.076 -0.955 -1.247", "H 0.544 3.178 -2.033", "H -1.663 3.910 -1.418", "H 0.139 4.086 0.163", "H 1.596 0.596 -0.286", "H 0.092 0.016 2.371", "H 2.760 -2.478 -1.207", "H 1.610 -2.670 -0.176", "H 1.539 0.252 1.870", "H 1.098 -1.889 1.894", "H 0.250 -3.141 1.541"], "saddle 2": ["O 1.377 -0.598 -1.573", "C 1.936 -0.304 -0.277", "Si 0.686 0.116 1.087", "O -0.652 -0.840 1.282", "O 0.696 1.573 1.868", "O -0.425 1.013 -0.408", "Si -2.052 0.732 -0.581", "F 0.415 2.983 -1.371", "F 1.631 -0.609 2.298", "O 0.533 -3.193 -1.452", "O -0.388 3.991 0.963", "O -0.035 -3.494 1.214", "H 0.596 -0.022 -1.663", "H 2.667 0.523 -0.364", "H 2.506 -1.194 0.029", "H -0.475 -1.805 1.393", "H 0.222 2.346 1.493", "H -2.324 -0.633 -1.089", "H -2.804 0.970 0.673", "H -2.537 1.705 -1.597", "H 0.011 1.996 -0.909", "H -0.267 -3.283 -1.992", "H 0.803 -2.244 -1.553", "H -1.356 4.036 0.946", "H -0.128 3.795 0.032", "H 0.147 -3.462 0.240", "H -0.785 -4.100 1.312"], "the products' complex": ["O 1.144 1.458 -2.306", "C -0.016 2.038 -1.700", "Si -1.340 0.819 -1.169", "O -1.422 -0.539 -2.046", "O -1.199 0.541 0.438", "O 1.193 0.521 1.649", "Si 1.943 1.924 2.111", "F -2.769 1.554 -1.412", "F 0.204 -2.357 -1.494", "O 2.045 -0.627 -0.797", "O -2.338 -1.517 1.577", "O -0.817 -3.503 0.574", "H 1.501 0.732 -1.735", "H 0.262 2.673 -0.836", "H -0.461 2.720 -2.444", "H -0.770 -1.297 -1.849", "H -1.689 -0.235 0.861", "H 3.221 1.523 2.742", "H 2.215 2.798 0.942", "H 1.113 2.678 3.085", "H 1.388 -1.339 -1.020", "H 0.285 0.574 1.248", "H 1.834 -0.352 0.118", "H -1.809 -2.288 1.231", "H -3.247 -1.677 1.282", "H -0.380 -3.084 -0.224", "H -0.092 -3.738 1.172"]}, "run_times": ["search by a learned potential (OrbMol-v2) plus a model of solvation (27 atoms): 835 s on 32 vCPUs (AMD EPYC).", "convergence of saddles, with the descents to their ends, by B3LYP-D4 in C-PCM water, in PySCF, 4 runs (27 atoms): 651 to 1,311 s each on 8 vCPUs (AMD EPYC, Intel Xeon).", "relaxation of the lowest candidates by B3LYP-D4 in C-PCM water, in PySCF, 3 runs (27 atoms): 424 to 461 s each on 8 vCPUs (Intel Xeon).", "vibrations by B3LYP-D4 in C-PCM water, in PySCF, 6 runs (15 to 27 atoms): 255 to 1,110 s each on 16 vCPUs (AMD EPYC, Intel Xeon).", "search by a learned potential (OrbMol-v2) plus a model of solvation, 3 runs (11 to 15 atoms): 79 to 333 s each on 16 vCPUs (AMD EPYC).", "relaxation of the lowest candidates by B3LYP-D4 in C-PCM water, in PySCF, 5 runs (2 to 15 atoms): 12 to 210 s each on 4 vCPUs (AMD EPYC, Intel Xeon).", "vibrations by B3LYP-D4 in C-PCM water, in PySCF, 4 runs (2 to 12 atoms): 7 to 189 s each on 4 vCPUs (AMD EPYC).", "search by a learned potential (OrbMol-v2) plus a model of solvation, 2 runs (2 to 6 atoms): 11 to 18 s each on 4 vCPUs (AMD EPYC).", "def2-TZVPD single points in PySCF, in four functionals in SMD water, and in ωB97M-V also in C-PCM and a vacuum, 10 runs (2 to 27 atoms): 11 to 1,778 s each on 4 vCPUs (AMD EPYC, Intel Xeon)."]}